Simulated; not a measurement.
{"formula": "SiSe2", "space_group": "Ibam", "property": "relaxed structure and ground state", "method": {"name": "rev-vdW-DF2", "program": "VASP 6.6.1", "in_general": "The crystal is relaxed with density functional theory in VASP, a plane-wave PAW code, using rev-vdW-DF2, a nonlocal van der Waals functional, with spin. DFT starts from a learned potential's guess (PET-MAD or PET-OMat) where that lies near the starting structure, and from the starting structure too where the guess goes far. A few collinear magnetic orders are tried wherever a moment survives, and the relaxation keeps the starting symmetry unless such an order lowers it. All this is at 0 K, for perfectly ordered crystals, without zero-point energy, spin–orbit coupling or a Hubbard U. VASP gives the energies, forces and stresses, and our own optimiser moves the atoms and the cell, with the stress corrected for the finite cutoff."}, "structure": {"cell": {"a": 5.986, "b": 9.437, "c": 5.898}, "sites": [["Si", "4a", 0, 0, 0.25], ["Se", "8j", 0.2194, 0.1265, 0]], "relaxed_in": "rev-vdW-DF2", "starting_structure": "a measured one from the Crystallography Open Database", "before_relaxation": {"space_group": "Ibam", "cell": {"a": 5.998, "b": 9.669, "c": 5.851}, "sites": [["Si", "4a", 0, 0, 0.25], ["Se", "8j", 0.2116, 0.1234, 0]]}}, "values": {"volume_Å3_per_atom": 27.76, "density_g_per_cm3": 3.71, "formation_energy_eV_per_atom": -0.373, "band_gap_eV": 1.44, "least_direct_gap_eV": 1.67, "magnetic_order": "none"}, "measured": ["Measured at an unlisted temperature: a = 5.998 Å, b = 9.669 Å and c = 5.851 Å (Peters and Krebs, Acta Crystallographica B 38, 1270, 1982; COD 2107125). The relaxed volume is 1.8% smaller. In the measured cell, the relaxed fractional coordinates put every atom within 0.06 Å of its measured place."], "notes_on_the_results": {"notes": ["Relaxed SiSe₂: space group Ibam, 6 atoms in the primitive cell, 27.76 Å³ per atom, 3.71 g/cm³", "Neighbours: Si has 4 Se at 2.31 Å [SiSe₄ tetrahedron, angles 101 to 118°]. Se has 2 Si at 2.31 Å (79° apart). The shortest Si–Si distance is 2.95 Å.", "The strongest bonds, judged by their lengths, form chains, and the shortest contact between those is Se–Se at 3.78 Å.", "Formation energy: −0.373 eV per atom, from Si (space group Fd-3m) and trigonal Se (space group P3_121).", "Magnetism: no moments survive from a start with parallel spins.", "Band gap (rev-vdW-DF2): 1.44 eV, indirect, from a point near k = (0.6, 0, 0) to the zone-boundary point k = (0, 1, 0). The least direct gap is 1.67 eV, at the zone-boundary point k = (0, 1, 0). Here k is in the reciprocal axes of the conventional cell."]}, "run_times": {"this_calculation": ["VASP, rev-vdW-DF2 single point (6 atoms, 3×3×3 k-mesh, spin-polarised, light settings): 22 s on 16 vCPUs (Intel Xeon).", "The learned potential PET-OMat, finite-difference Hessian to precondition DFT's relaxation, 3 runs (6 atoms): 9 s each on 4 vCPUs (AMD EPYC), summing to 27 s.", "VASP, rev-vdW-DF2 relaxation, 3 runs (6 atoms): from 47 s (3×3×3 k-mesh, 3 steps) to 1.9 min (3×3×3 k-mesh, 6 steps) on 16 vCPUs (Intel Xeon), summing to 4.0 min.", "VASP, rev-vdW-DF2 single point with band energies (6 atoms, 72 k-points, bands at 89 k-points): 46 s on 16 vCPUs (Intel Xeon).", "Together these used 84 vCPU-minutes."]}}